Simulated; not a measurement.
{"formula": "BaSr2MnCl8", "space_group": "P2/m", "property": "band gap", "method": {"name": "HSE06, without phonons or spin–orbit coupling", "program": "dft"}, "notes": ["The least direct gap is taken within one spin.", "Excitations within a partly filled d shell can absorb light far below this gap.", "Coordinates of k are in the reciprocal axes of the conventional cell.", "The remaining notes are on the crystal's structure and ground state.", "r²SCAN+U+rVV10 can choose the wrong magnetic order, or give one to a crystal that really has none."], "caution": "The crystal's structure or ground state is in some doubt; see the notes after the results.", "structure": {"cell": {"a": 6.484, "b": 8.761, "c": 6.348, "beta": 89.87}, "sites": [["Ba", "1a", 0, 0, 0], ["Sr", "2l", 0.5, 0.2651, 0.5], ["Mn", "1b", 0, 0.5, 0], ["Cl", "2m", 0.2562, 0, 0.6052], ["Cl", "2n", 0.2325, 0.5, 0.667], ["Cl", "4o", 0.2345, 0.2874, 0.1373]], "relaxed_in": "r²SCAN+U+rVV10 (U = 1.7 eV on Mn)", "starting_structure": "a calculated one from the Alexandria database"}, "values": {"band_gap_eV": 5.35, "gap_type": "indirect, but nearly direct", "valence_top_at": "zone-boundary point k = (0, 0.5, 0)", "conduction_bottom_at": "Γ", "least_direct_gap_eV": 5.38, "least_direct_gap_at": "Γ", "sizes_of_the_largest_moments_within_atomic_spheres_μB": {"Mn": 4.53}}, "ground_state": {"method": "r²SCAN+U+rVV10", "program": "dft", "energy_above_hull_meV_per_atom": 98, "band_gap_eV": 4.51, "magnetic_order": "ferromagnetic", "kind_of_order_is_decided_in_this_method": false}, "notes_on_the_results": {"notes": ["Both edges belong to the majority spin.", "The remaining notes are on the crystal's structure and ground state.", "The magnetic order is undecided, since the lowest states are too close to rank with confidence.", "The gap depends on the order: in r²SCAN+U+rVV10 and on the same k-points, another state, with opposed spins and no net moment, has a gap that is 0.19 eV wider."], "on_the_method": {"known_error": "We have no test on such salts of divalent manganese, and in our tests on ten ionic halides without moments, to which it gave 4 to 6 eV, HSE06 was 1.1 to 2.6 eV narrower than the measured band gap."}}, "run_times": {"this_property": ["HSE06 single point with band energies (12 atoms, 16 k-points, bands at 4 k-points, spin-polarised): 38 s on 16 vCPUs (Intel Xeon)."]}}